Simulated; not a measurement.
{"formula": "Tl2CeNdS4", "space_group": "P2/m", "property": "relaxed structure and formation energy", "method": {"name": "r²SCAN+rVV10", "program": "our DFT code"}, "notes": ["A learned potential took the relaxation's first steps, and DFT finished it. No distortion of lower symmetry was looked for, except any that an order of spins or orbitals brings, so the crystal may be unstable against one.", "The hull is built from a list of measured and predicted phases of these elements, in the same method. Most of those were relaxed by a learned potential and then loosely by DFT, which in a few left the potential's cell as it was.", "A label such as Tl1 counts that element's sites, in the structure's order.", "Our list of phases has no other structure of this formula, so none was compared.", "Nd is calculated as trivalent, with its 4f electrons held in the core, so their moment and levels are left out. Its PAW file is pslibrary's, regenerated with an added f projector that was set by agreement with VASP.", "Holding 4f in the core leaves false steps in formation energy from one lanthanide to the next. The energy above the hull mostly cancels these steps. r²SCAN leaves the 4f electron of trivalent Ce at the Fermi level, which can make an insulator a metal. A partly filled 4f shell has several states in r²SCAN, and a calculation can end in one that is up to 0.1 eV per atom above the lowest. A frozen 4f shell overstates the lanthanides' contraction. In our r²SCAN tests against measured cells, insulators' volumes were typically 2% too large with Pr or Nd and 1 to 2% too small with Dy to Tm, against 0.5% too large with Y, La or Lu.", "r²SCAN+rVV10 can choose the wrong magnetic order, or give one to a crystal that really has none.", "The moment on Ce is the spin alone, without the orbital moment, which opposes the spin and is usually larger."], "caution": "Some of these results are doubtful; see the notes after them.", "values": {"formation_energy_eV_per_atom": -1.68, "energy_above_hull_meV_per_atom": 0, "band_gap_eV": 0.87, "gap_is_direct": false, "least_direct_gap_eV": 0.89, "density_g_per_cm3": 6.11, "volume_Å3_per_atom": 27.88, "magnetic_order_without_the_4f_moments_of_Nd": "antiferromagnetic", "kind_of_order_is_decided_in_this_method": false, "net_moment_without_the_4f_moments_of_Nd_μB_per_formula_unit": 0.0, "dimensions_of_bonding": 3, "is_polar": false, "nearest_neighbours_Å": {"Nd–S": 2.85, "Ce–S": 2.86, "Tl–S": 3.23}, "neighbours": {"Tl1": "6 S (4 at 3.24 and 2 at 3.25 Å) [TlS₆ octahedron, angles 80 to 100°]", "Tl2": "6 S (2 at 3.23 and 4 at 3.24 Å) [TlS₆ octahedron, angles 80 to 100°]", "Ce": "6 S at 2.86 Å [CeS₆ octahedron, angles 86 to 94°]", "Nd": "6 S at 2.85 Å [NdS₆ octahedron, angles 86 to 94°]", "S1": "1 Nd at 2.85 Å, 2 Ce at 2.86 Å and 3 Tl (2 at 3.24 and 1 at 3.25 Å)", "S2": "2 Nd at 2.85 Å, 1 Ce at 2.86 Å and 3 Tl (1 at 3.23 and 2 at 3.24 Å)"}, "lowest_mixture_of_other_formulas": [{"formula": "TlCeS2", "space_group": "R-3m", "share_of_atoms": 0.5, "formation_energy_eV_per_atom": -1.677, "structure_is_by_analogy": true}, {"formula": "TlNdS2", "space_group": "R-3m", "share_of_atoms": 0.5, "formation_energy_eV_per_atom": -1.681, "structure_is_from": "the Materials Project"}], "energy_above_that_mixture_meV_per_atom": 0}, "structure": {"cell": {"a": 7.224, "b": 4.17, "c": 7.785, "beta": 107.99}, "sites": [["Tl", "1a", 0, 0, 0], ["Tl", "1e", 0.5, 0.5, 0], ["Ce", "1f", 0, 0.5, 0.5], ["Nd", "1g", 0.5, 0, 0.5], ["S", "2m", 0.2368, 0, 0.7069], ["S", "2n", 0.2654, 0.5, 0.293]], "relaxed_in": "r²SCAN+rVV10", "before_relaxation": {"source": "a calculated one from the Alexandria database", "space_group": "P2/m", "cell": {"a": 7.261, "b": 4.195, "c": 7.865, "beta": 107.89}, "sites": [["Tl", "1a", 0, 0, 0], ["Tl", "1e", 0.5, 0.5, 0], ["Ce", "1f", 0, 0.5, 0.5], ["Nd", "1g", 0.5, 0, 0.5], ["S", "2m", 0.2331, 0, 0.7025], ["S", "2n", 0.2649, 0.5, 0.2966]]}}, "notes_on_the_results": {"notes": ["Through its 6 S, Tl1 shares edges with 6 Tl, 4 Ce and 2 Nd, and corners with 6 Nd. Through its 6 S, Tl2 shares edges with 6 Tl, 2 Ce and 4 Nd, and corners with 6 Ce. Through its 6 S, Ce shares edges with 6 Tl, 2 Ce and 4 Nd, and corners with 6 Tl. Through its 6 S, Nd shares edges with 6 Tl, 4 Ce and 2 Nd, and corners with 6 Tl.", "The formation energy is relative to hcp Tl, fcc Ce, double hcp Nd and orthorhombic S₈.", "The magnetic order is undecided, since the states that were compared may fill their orbitals differently.", "Its gap is called direct or indirect in the zone of the magnetic cell, which is twice as large as the crystal's primitive cell and folds its bands. The calculation leaves out spin–orbit coupling, which may narrow or close its gap. In our tests on 202 insulators with thallium, it took 0.15 eV off the gap in the median, and up to 1.0.", "Its bands and formation energy have no values with spin–orbit coupling, since VASP, which has to add it for this crystal, doesn't find our DFT code's gap, or its lack of one.", "Beside the open 4f shell of trivalent Ce, the gap in r²SCAN+rVV10 usually opens at the 4f levels, and one of this size was typically a third of HSE06's in our tests."], "on_the_method": {"known_error": "On compounds with a large volume per atom in our tests, it missed measured formation enthalpies by 0.06 eV per atom and volumes by 1.7% on average. Its competing phases and elements may have used any of our builds. Put on one zero, their energies agreed within 0.13 meV per atom in nine of ten, but about one magnetic run in fifty ended in another state."}}, "run_times": {"relaxation_and_ground_state": ["The learned potential PET-OMat, first guess at the structure, which DFT may not use (8 atoms): 7 s on 4 vCPUs (AMD EPYC).", "Our DFT code, r²SCAN+rVV10 single point, 6 runs (8 atoms, spin-polarised): from 79 s (48 k-points, light settings) to 2.9 min (48 k-points) on 4 vCPUs (Intel Xeon), summing to 12 min.", "Our DFT code, r²SCAN+rVV10 single point, 8 runs (spin-polarised): from 14 s (16 atoms, 3×3×3 k-mesh, light settings) to 79 s (16 atoms, 24 k-points, light settings) on 16 vCPUs, summing to 6.6 min.", "Our DFT code, r²SCAN+rVV10 relaxation, 4 runs (spin-polarised): from 95 s (8 atoms, 168 k-points, 6 steps) to 2.2 min (16 atoms, 48 k-points, 5 steps) on 16 vCPUs, summing to 7.4 min.", "Our DFT code, r²SCAN+rVV10 single point (8 atoms, 54 k-points, light settings): 15 s on 4 vCPUs (Intel Xeon).", "Our DFT code, r²SCAN+rVV10 single point with band energies, 2 runs (16 atoms, 100 k-points, spin-polarised): 2.2 min (bands at 111 k-points) and 2.9 min (bands at 58 k-points) on 16 vCPUs (Intel Xeon)."]}}